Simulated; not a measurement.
{"material": "amorphous Ge₄₀Si₂₇Se₃₃", "nominal_atomic_percent": {"Ge": 40.0, "Se": 33.0, "Si": 27.0}, "how_its_cells_were_made": "A learned potential (a NEP) cooled 6 melts of about 100 atoms (starting temperature 1200 K) at 0.7 K/ps, under 0.3 GPa, and another, PET-MAD, annealed them. VASP, in r²SCAN+rVV10 without spin, then relaxed each glass's atoms and volume at 0 K. The melts were cooled under a load, which was chosen to bring six trial glasses near their measured densities. So fast a quench leaves more disorder than a real glass has, and the composition may really crystallise or unmix.", "cell": "Number 4 of 6. One cell's values scatter about the glass's.", "atoms_in_the_cell": {"Ge": 40, "Se": 33, "Si": 27}, "structure": {"method": "A learned potential's quench, last relaxed in r²SCAN+rVV10 by our DFT code.", "cubic_cell_side_angstrom": 13.45, "positions_angstrom": {"Ge": [[9.65, 7.84, 7.08], [4.19, 10.55, 5.23], [4.39, 13.22, 8.73], [13.3, 10.74, 5.99], [5.81, 8.59, 2.72], [7.0, 9.83, 12.6], [11.49, 0.11, 7.9], [8.61, 1.12, 5.97], [1.8, 1.79, 11.86], [0.91, 12.55, 11.16], [6.51, 13.37, 5.63], [0.99, 4.83, 1.35], [5.1, 3.24, 7.76], [7.61, 8.79, 4.37], [12.74, 3.75, 8.87], [0.7, 8.42, 5.94], [13.19, 12.19, 0.05], [3.15, 8.27, 5.53], [2.76, 12.56, 5.16], [10.63, 6.56, 5.22], [11.47, 12.84, 3.43], [7.83, 7.09, 10.21], [7.12, 7.81, 6.71], [12.96, 2.2, 10.77], [9.44, 1.39, 8.32], [9.8, 6.14, 8.86], [5.48, 11.55, 7.1], [10.15, 9.81, 8.57], [0.5, 5.67, 9.91], [2.38, 3.94, 10.46], [0.2, 10.1, 11.0], [12.31, 8.88, 9.32], [10.61, 4.18, 5.72], [1.27, 6.67, 12.21], [13.0, 1.02, 4.38], [9.71, 12.4, 5.04], [10.42, 3.76, 8.14], [0.4, 5.04, 3.81], [5.95, 8.94, 10.38], [11.04, 11.34, 6.88]], "Se": [[11.16, 3.07, 12.12], [8.94, 8.62, 11.71], [9.15, 10.72, 1.48], [9.51, 7.11, 1.38], [0.73, 2.36, 0.83], [6.96, 9.94, 8.21], [5.89, 7.68, 0.39], [11.53, 6.89, 10.5], [8.12, 0.9, 2.31], [3.42, 10.22, 13.02], [10.8, 3.58, 2.21], [5.22, 12.36, 10.9], [5.5, 2.07, 12.97], [5.03, 12.62, 1.93], [7.35, 4.52, 7.02], [4.27, 1.16, 5.72], [2.38, 11.67, 8.78], [12.12, 13.34, 10.3], [7.23, 2.16, 9.97], [12.02, 8.96, 2.97], [7.22, 4.23, 1.55], [8.57, 12.98, 12.05], [2.56, 2.19, 8.71], [3.87, 6.75, 7.26], [7.88, 5.15, 11.89], [4.69, 4.86, 10.14], [4.22, 3.38, 2.58], [12.88, 6.24, 0.24], [2.9, 5.3, 13.43], [0.8, 7.72, 8.27], [3.63, 8.51, 9.89], [12.44, 9.94, 13.07], [2.03, 7.94, 2.28]], "Si": [[12.99, 10.98, 3.63], [4.56, 10.57, 2.84], [8.85, 6.87, 3.61], [2.92, 2.21, 4.03], [9.15, 12.93, 0.81], [8.31, 10.98, 3.62], [0.86, 2.88, 7.3], [11.85, 2.23, 0.67], [4.89, 5.13, 4.0], [12.75, 7.25, 4.37], [3.95, 7.3, 3.49], [7.64, 6.18, 0.54], [3.96, 4.77, 6.11], [2.6, 10.1, 1.72], [12.17, 3.3, 4.05], [8.35, 3.47, 5.23], [13.39, 0.84, 6.73], [7.3, 4.99, 3.73], [1.3, 12.42, 6.94], [1.05, 11.83, 2.06], [2.17, 8.88, 11.64], [6.11, 3.57, 11.37], [6.58, 0.6, 11.53], [6.82, 12.75, 3.33], [1.9, 3.91, 5.4], [11.39, 13.43, 1.09], [1.66, 0.3, 3.39]]}}, "density": {"method": "The volume that VASP's r²SCAN+rVV10 gave after the learned potential's quench.", "known_error": "It was about 4% under the measured density in 32 chalcogenide glasses and films.", "g_per_cm3": 4.28}, "thermal_conductivity": {"method": "Calculated by the harmonic theory of Allen and Feldman, in r²SCAN+rVV10 without spin, by our plane-wave PAW DFT code. That relaxed the cell's atoms again at its volume, to 0.003 eV/Å, and found its force constants by perturbation theory, at 300 eV and Γ. They were interpolated to 4×4×4 wavevectors. The long-ranged forces of the Born charges are left out in this cell, where the filled and empty levels at that k-point, which may be a defect's, lie within 0.5 eV, and the levels there are smeared by 0.05 eV. A mode's diffusivity sums its couplings to the others by the heat flux, and we gave that sum's delta function a Gaussian's standard deviation of 0.55 meV, which is four spacings of the lower half of the modes. The modes have Bose–Einstein statistics, and the structure is frozen at every temperature. Anharmonicity, the long free paths of sound waves, any electrons' heat and a film's interfaces are left out.", "known_error": "It usually reads low, and it failed its check on changes. For about 35 chalcogenide glasses and films at room temperature, it gave a median of about 0.75 of the measured value, and 0.6 to 1.15 for eight in ten. Most bulk selenides read about 0.7, as did Ge₂Sb₂Te₅, the best-measured film, while one laboratory's films and two Te-rich glasses mostly read high. It followed the changes among bulk Ge–Ga–Se glasses, but among like tellurides it did worse than assuming none. Other temperatures are unchecked, and many such glasses soften or crystallise below 600 K.", "at_300_k_w_per_m_k": 0.261, "along_x_y_and_z_at_300_k_w_per_m_k": [0.247, 0.28, 0.255], "by_temperature_w_per_m_k": {"100 K": 0.22, "150 K": 0.243, "200 K": 0.253, "250 K": 0.258, "300 K": 0.261, "400 K": 0.264, "500 K": 0.266, "600 K": 0.266}}, "run_times": ["r²SCAN+rVV10 relaxation, perturbation theory and Allen–Feldman sums in our DFT code (100 atoms): 656 s on 16 vCPUs (AMD EPYC)."]}